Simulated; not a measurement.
{"material": "amorphous Sc₀.₇Y₀.₃O₁.₅ on 4H-SiC", "family": "amorphous insulators on GaN and silicon carbide", "design": {"channel": "4H-SiC", "host": "Sc", "guest": "Y", "share": 0.3, "nitrogen": 0}, "what": "one periodic stack of amorphous Sc₀.₇Y₀.₃O₁.₅ and 4H-SiC(0001), with two interfaces", "formula": "Sc28Y12C120H24O72Si120", "method": "Quenched from the melt with the learned potential PET-MAD, and partly relaxed in r²SCAN with the channel's inner planes held. The barriers use this stack's line-up, HSE06 edges for the channel, and dielectric-dependent PBE0 edges for the vibrating glass. The channel is two mirrored halves, whose backs are capped with hydrogen and face each other across a gap.", "check_against_measurements": {"summary": "Barriers for holes were compared with 18 photoemission values from three groups, mostly of simple oxides on GaN. A change of insulator within one group's values was 0.63 eV off, against 1.03 eV for predicting no change, but among the metal oxides alone it was hardly better than predicting no change. Barriers for electrons failed the same check (1.6 eV off, no better than no change), and oxynitrides, the interface's own dipole and the other properties are unchecked.", "properties": {"barrier for holes": {"bar": "missed, with an error in a change of 0.63 eV, where 0.5 was allowed and predicting no change gives 1.03", "least_change_taken_as_resolved": "0.65 eV"}}, "failed": {"barrier for electrons": "an error in a change of 1.63 eV, against a bar of 0.50 and 1.60 for predicting no change"}}, "known_limit": "Against 12 measured cases on GaN and SiC, ten of this method's conduction edges were within about 0.8 eV, as often high as low. MgO's was about 3 eV too low, and that of an oxide of Al and Ti 1.5 eV too high. So a change in the barrier for electrons between insulators was no better than predicting none.", "caveats": ["By our own rule, a cell is partly crystallised if its cations' strongest Bragg peak is over half a perfect crystal's. Glassy ones have 0.15 to 0.4 of it, and some lie between.", "The hybrid's gaps of these glasses can miss those of real films by about 2 eV either way. Silica's is 9.9 eV against a measured 8.9 (Afanas'ev and Stesmans, 2000), and MgO's barriers on GaN are 2.3 eV for holes and 0.1 for electrons, against a measured 1.2 and 2.8 (Supardan and colleagues, 2019)."], "quench_ps": 13.8, "partly_crystallised": false, "strongest_bragg_peak_of_the_cations": 0.353, "barriers_ev": {"electrons": -0.107, "holes": 2.794}, "r2scan_gap_at_one_k_point_ev": 1.548, "largest_force_left_ev_angstrom": 0.153, "structure_from_learned_potential": {"lattice_angstrom": [[9.228, 5.328, 0.0], [-9.228, 5.328, 0.0], [0.0, 0.0, 46.46]], "sites_fractional": [["Si", 0.0052, 0.5029, 0.5885], ["Si", 0.1685, 0.8363, 0.5914], ["Si", 0.0019, 0.0061, 0.5906], ["Si", 0.1678, 0.3369, 0.589], ["Si", 0.3424, 0.6735, 0.5888], ["Si", 0.3351, 0.1702, 0.5908], ["Si", 0.4982, 0.4998, 0.5903], ["Si", 0.6715, 0.8325, 0.5892], ["Si", 0.5019, 0.0032, 0.5904], ["Si", 0.6674, 0.334, 0.5897], ["Si", 0.8348, 0.6649, 0.5908], ["Si", 0.8287, 0.1635, 0.589], ["C", 0.1715, 0.6716, 0.5763], ["C", 0.3343, 0.0022, 0.5773], ["C", 0.1697, 0.1701, 0.5764], ["C", 0.3348, 0.5026, 0.5759], ["C", 0.5069, 0.8396, 0.576], ["C", 0.5007, 0.3348, 0.5767], ["C", 0.6676, 0.6639, 0.5765], ["C", 0.8352, 0.0008, 0.5758], ["C", 0.6656, 0.1678, 0.5758], ["C", 0.8359, 0.5003, 0.5763], ["C", 0.0009, 0.8356, 0.5779], ["C", 0.9987, 0.3324, 0.5762], ["Si", 0.1675, 0.668, 0.5357], ["Si", 0.3333, 0.0002, 0.5362], ["Si", 0.1673, 0.1671, 0.5358], ["Si", 0.3337, 0.5004, 0.5355], ["Si", 0.5014, 0.8349, 0.5356], ["Si", 0.4997, 0.3334, 0.5359], ["Si", 0.6667, 0.6658, 0.5359], ["Si", 0.8338, 1.0, 0.5356], ["Si", 0.6661, 0.1666, 0.5355], ["Si", 0.8335, 0.5, 0.5357], ["Si", 0.0001, 0.8337, 0.5364], ["Si", 0.9995, 0.3329, 0.5355], ["C", 0.1667, 0.5, 0.5222], ["C", 0.3333, 0.8333, 0.5222], ["C", 0.1667, 1.0, 0.5222], ["C", 0.3333, 0.3333, 0.5222], ["C", 0.5, 0.6667, 0.5222], ["C", 0.5, 0.1667, 0.5222], ["C", 0.6667, 0.5, 0.5222], ["C", 0.8333, 0.8333, 0.5222], ["C", 0.6667, 1.0, 0.5222], ["C", 0.8333, 0.3333, 0.5222], ["C", 0.0, 0.6667, 0.5222], ["C", 0.0, 0.1667, 0.5222], ["Si", 0.1667, 0.5, 0.4815], ["Si", 0.3333, 0.8333, 0.4815], ["Si", 0.1667, 1.0, 0.4815], ["Si", 0.3333, 0.3333, 0.4815], ["Si", 0.5, 0.6667, 0.4815], ["Si", 0.5, 0.1667, 0.4815], ["Si", 0.6667, 0.5, 0.4815], ["Si", 0.8333, 0.8333, 0.4815], ["Si", 0.6667, 1.0, 0.4815], ["Si", 0.8333, 0.3333, 0.4815], ["Si", 0.0, 0.6667, 0.4815], ["Si", 0.0, 0.1667, 0.4815], ["C", 0.1667, 0.6667, 0.4679], ["C", 0.3333, 0.0, 0.4679], ["C", 0.1667, 0.1667, 0.4679], ["C", 0.3333, 0.5, 0.4679], ["C", 0.5, 0.8333, 0.4679], ["C", 0.5, 0.3333, 0.4679], ["C", 0.6667, 0.6667, 0.4679], ["C", 0.8333, 0.0, 0.4679], ["C", 0.6667, 0.1667, 0.4679], ["C", 0.8333, 0.5, 0.4679], ["C", 0.0, 0.8333, 0.4679], ["C", 0.0, 0.3333, 0.4679], ["Si", 0.1667, 0.6667, 0.4273], ["Si", 0.3333, 0.0, 0.4273], ["Si", 0.1667, 0.1667, 0.4273], ["Si", 0.3333, 0.5, 0.4273], ["Si", 0.5, 0.8333, 0.4273], ["Si", 0.5, 0.3333, 0.4273], ["Si", 0.6667, 0.6667, 0.4273], ["Si", 0.8333, 0.0, 0.4273], ["Si", 0.6667, 0.1667, 0.4273], ["Si", 0.8333, 0.5, 0.4273], ["Si", 0.0, 0.8333, 0.4273], ["Si", 0.0, 0.3333, 0.4273], ["C", 1.0, 0.5, 0.4138], ["C", 0.1667, 0.8333, 0.4138], ["C", 0.0, 0.0, 0.4138], ["C", 0.1667, 0.3333, 0.4138], ["C", 0.3333, 0.6667, 0.4138], ["C", 0.3333, 0.1667, 0.4138], ["C", 0.5, 0.5, 0.4138], ["C", 0.6667, 0.8333, 0.4138], ["C", 0.5, 1.0, 0.4138], ["C", 0.6667, 0.3333, 0.4138], ["C", 0.8333, 0.6667, 0.4138], ["C", 0.8333, 0.1667, 0.4138], ["Si", 1.0, 0.5, 0.3731], ["Si", 0.1667, 0.8333, 0.3731], ["Si", 0.0, 0.0, 0.3731], ["Si", 0.1667, 0.3333, 0.3731], ["Si", 0.3333, 0.6667, 0.3731], ["Si", 0.3333, 0.1667, 0.3731], ["Si", 0.5, 0.5, 0.3731], ["Si", 0.6667, 0.8333, 0.3731], ["Si", 0.5, 1.0, 0.3731], ["Si", 0.6667, 0.3333, 0.3731], ["Si", 0.8333, 0.6667, 0.3731], ["Si", 0.8333, 0.1667, 0.3731], ["C", 0.1667, 0.6667, 0.3595], ["C", 0.3333, 0.0, 0.3595], ["C", 0.1667, 0.1667, 0.3595], ["C", 0.3333, 0.5, 0.3595], ["C", 0.5, 0.8333, 0.3595], ["C", 0.5, 0.3333, 0.3595], ["C", 0.6667, 0.6667, 0.3595], ["C", 0.8333, 0.0, 0.3595], ["C", 0.6667, 0.1667, 0.3595], ["C", 0.8333, 0.5, 0.3595], ["C", 0.0, 0.8333, 0.3595], ["C", 0.0, 0.3333, 0.3595], ["H", 0.1667, 0.6667, 0.3365], ["H", 0.3333, 0.0, 0.3365], ["H", 0.1667, 0.1667, 0.3365], ["H", 0.3333, 0.5, 0.3365], ["H", 0.5, 0.8333, 0.3365], ["H", 0.5, 0.3333, 0.3365], ["H", 0.6667, 0.6667, 0.3365], ["H", 0.8333, 0.0, 0.3365], ["H", 0.6667, 0.1667, 0.3365], ["H", 0.8333, 0.5, 0.3365], ["H", 0.0, 0.8333, 0.3365], ["H", 0.0, 0.3333, 0.3365], ["Si", 0.9995, 0.5012, 0.998], ["Si", 0.1691, 0.8323, 0.9986], ["Si", 0.998, 0.0121, 0.0003], ["Si", 0.1662, 0.3349, 0.9994], ["Si", 0.3379, 0.668, 0.9993], ["Si", 0.3259, 0.1593, 0.0003], ["Si", 0.4959, 0.4962, 0.999], ["Si", 0.6687, 0.8405, 0.0004], ["Si", 0.5, 0.0021, 0.9985], ["Si", 0.666, 0.3344, 0.9992], ["Si", 0.8316, 0.6709, 0.9999], ["Si", 0.8283, 0.1704, 0.0004], ["C", 0.1668, 0.6655, 0.0124], ["C", 0.3319, 0.9968, 0.0134], ["C", 0.1663, 0.1707, 0.0143], ["C", 0.333, 0.4999, 0.0132], ["C", 0.4998, 0.8361, 0.0134], ["C", 0.4973, 0.3309, 0.0125], ["C", 0.6635, 0.6666, 0.0128], ["C", 0.8319, 0.0057, 0.0145], ["C", 0.6633, 0.1688, 0.0139], ["C", 0.8338, 0.5031, 0.0124], ["C", 0.0013, 0.839, 0.0118], ["C", 0.9997, 0.3362, 0.0128], ["Si", 0.1666, 0.6663, 0.0535], ["Si", 0.3331, 0.999, 0.0539], ["Si", 0.1667, 0.1676, 0.0544], ["Si", 0.3334, 0.4999, 0.0539], ["Si", 0.4998, 0.8341, 0.0539], ["Si", 0.4997, 0.3329, 0.0536], ["Si", 0.6657, 0.6663, 0.0538], ["Si", 0.8332, 0.0013, 0.0545], ["Si", 0.6656, 0.1667, 0.0541], ["Si", 0.8336, 0.5003, 0.0537], ["Si", 0.0006, 0.8347, 0.0535], ["Si", 0.0002, 0.3341, 0.0537], ["C", 0.1667, 0.5, 0.0676], ["C", 0.3333, 0.8333, 0.0676], ["C", 0.1667, 1.0, 0.0676], ["C", 0.3333, 0.3333, 0.0676], ["C", 0.5, 0.6667, 0.0676], ["C", 0.5, 0.1667, 0.0676], ["C", 0.6667, 0.5, 0.0676], ["C", 0.8333, 0.8333, 0.0676], ["C", 0.6667, 1.0, 0.0676], ["C", 0.8333, 0.3333, 0.0676], ["C", 0.0, 0.6667, 0.0676], ["C", 0.0, 0.1667, 0.0676], ["Si", 0.1667, 0.5, 0.1084], ["Si", 0.3333, 0.8333, 0.1084], ["Si", 0.1667, 1.0, 0.1084], ["Si", 0.3333, 0.3333, 0.1084], ["Si", 0.5, 0.6667, 0.1084], ["Si", 0.5, 0.1667, 0.1084], ["Si", 0.6667, 0.5, 0.1084], ["Si", 0.8333, 0.8333, 0.1084], ["Si", 0.6667, 1.0, 0.1084], ["Si", 0.8333, 0.3333, 0.1084], ["Si", 0.0, 0.6667, 0.1084], ["Si", 0.0, 0.1667, 0.1084], ["C", 0.1667, 0.6667, 0.122], ["C", 0.3333, 0.0, 0.122], ["C", 0.1667, 0.1667, 0.122], ["C", 0.3333, 0.5, 0.122], ["C", 0.5, 0.8333, 0.122], ["C", 0.5, 0.3333, 0.122], ["C", 0.6667, 0.6667, 0.122], ["C", 0.8333, 0.0, 0.122], ["C", 0.6667, 0.1667, 0.122], ["C", 0.8333, 0.5, 0.122], ["C", 0.0, 0.8333, 0.122], ["C", 0.0, 0.3333, 0.122], ["Si", 0.1667, 0.6667, 0.1626], ["Si", 0.3333, 0.0, 0.1626], ["Si", 0.1667, 0.1667, 0.1626], ["Si", 0.3333, 0.5, 0.1626], ["Si", 0.5, 0.8333, 0.1626], ["Si", 0.5, 0.3333, 0.1626], ["Si", 0.6667, 0.6667, 0.1626], ["Si", 0.8333, 0.0, 0.1626], ["Si", 0.6667, 0.1667, 0.1626], ["Si", 0.8333, 0.5, 0.1626], ["Si", 0.0, 0.8333, 0.1626], ["Si", 0.0, 0.3333, 0.1626], ["C", 1.0, 0.5, 0.176], ["C", 0.1667, 0.8333, 0.176], ["C", 0.0, 0.0, 0.176], ["C", 0.1667, 0.3333, 0.176], ["C", 0.3333, 0.6667, 0.176], ["C", 0.3333, 0.1667, 0.176], ["C", 0.5, 0.5, 0.176], ["C", 0.6667, 0.8333, 0.176], ["C", 0.5, 1.0, 0.176], ["C", 0.6667, 0.3333, 0.176], ["C", 0.8333, 0.6667, 0.176], ["C", 0.8333, 0.1667, 0.176], ["Si", 1.0, 0.5, 0.2168], ["Si", 0.1667, 0.8333, 0.2168], ["Si", 0.0, 0.0, 0.2168], ["Si", 0.1667, 0.3333, 0.2168], ["Si", 0.3333, 0.6667, 0.2168], ["Si", 0.3333, 0.1667, 0.2168], ["Si", 0.5, 0.5, 0.2168], ["Si", 0.6667, 0.8333, 0.2168], ["Si", 0.5, 1.0, 0.2168], ["Si", 0.6667, 0.3333, 0.2168], ["Si", 0.8333, 0.6667, 0.2168], ["Si", 0.8333, 0.1667, 0.2168], ["C", 0.1667, 0.6667, 0.2304], ["C", 0.3333, 0.0, 0.2304], ["C", 0.1667, 0.1667, 0.2304], ["C", 0.3333, 0.5, 0.2304], ["C", 0.5, 0.8333, 0.2304], ["C", 0.5, 0.3333, 0.2304], ["C", 0.6667, 0.6667, 0.2304], ["C", 0.8333, 0.0, 0.2304], ["C", 0.6667, 0.1667, 0.2304], ["C", 0.8333, 0.5, 0.2304], ["C", 0.0, 0.8333, 0.2304], ["C", 0.0, 0.3333, 0.2304], ["H", 0.1667, 0.6667, 0.2534], ["H", 0.3333, 0.0, 0.2534], ["H", 0.1667, 0.1667, 0.2534], ["H", 0.3333, 0.5, 0.2534], ["H", 0.5, 0.8333, 0.2534], ["H", 0.5, 0.3333, 0.2534], ["H", 0.6667, 0.6667, 0.2534], ["H", 0.8333, 0.0, 0.2534], ["H", 0.6667, 0.1667, 0.2534], ["H", 0.8333, 0.5, 0.2534], ["H", 0.0, 0.8333, 0.2534], ["H", 0.0, 0.3333, 0.2534], ["Sc", 0.1305, 0.4926, 0.8189], ["O", 0.8293, 0.6476, 0.626], ["O", 0.03, 0.5804, 0.7967], ["O", 0.1716, 0.8383, 0.6272], ["O", 0.9328, 0.8453, 0.8468], ["Sc", 0.1953, 0.6598, 0.6467], ["Sc", 0.1858, 0.726, 0.7684], ["O", 0.166, 0.8196, 0.9629], ["O", 0.4297, 0.6992, 0.9059], ["O", 0.7582, 0.9522, 0.7921], ["O", 0.7843, 0.1339, 0.9121], ["O", 0.0492, 0.3209, 0.7933], ["Sc", 0.7562, 0.833, 0.829], ["O", 0.1457, 0.8732, 0.7907], ["O", 0.6949, 0.3122, 0.7393], ["Y", 0.3217, 0.2899, 0.9363], ["Y", 0.7434, 0.7697, 0.7619], ["O", 0.746, 0.2355, 0.7975], ["O", 0.792, 0.0148, 0.8489], ["O", 0.0052, 0.9144, 0.6831], ["O", 0.8425, 0.855, 0.9077], ["O", 0.8383, 0.0723, 0.6818], ["Y", 0.5826, 0.6881, 0.937], ["Y", 0.3945, 0.5038, 0.7725], ["O", 0.3702, 0.3991, 0.89], ["Sc", 0.3153, 0.3979, 0.6572], ["O", 0.3272, 0.0568, 0.6794], ["O", 0.5925, 0.7649, 0.6818], ["O", 0.6795, 0.8529, 0.966], ["O", 0.3597, 0.689, 0.6234], ["O", 0.8083, 0.6735, 0.7987], ["Sc", 0.6298, 0.1666, 0.9362], ["Sc", 0.9912, 0.0684, 0.7048], ["Sc", 0.9837, 0.2149, 0.6501], ["O", 0.2684, 0.5429, 0.6757], ["Sc", 0.6283, 0.5137, 0.8204], ["O", 0.7824, 0.5942, 0.6909], ["Sc", 0.46, 0.621, 0.7102], ["O", 0.0922, 0.4483, 0.9094], ["O", 0.814, 0.1471, 0.6241], ["Sc", 0.8222, 0.5167, 0.9371], ["O", 0.9861, 0.6886, 0.9137], ["Sc", 0.6172, 0.427, 0.7119], ["O", 0.1636, 0.3315, 0.9635], ["O", 0.9787, 0.3274, 0.8488], ["Sc", 0.5636, 0.3692, 0.8897], ["O", 0.5692, 0.6736, 0.7996], ["O", 0.0685, 0.6373, 0.6798], ["Sc", 0.1556, 0.0084, 0.6524], ["Sc", 0.5024, 0.1654, 0.6533], ["Sc", 0.1707, 0.0033, 0.7588], ["O", 0.5075, 0.0144, 0.9636], ["Sc", 0.7695, 0.2154, 0.7026], ["O", 0.0414, 0.5806, 0.7377], ["Sc", 0.851, 0.7024, 0.8825], ["O", 0.0667, 0.1807, 0.905], ["O", 0.4846, 0.4645, 0.6847], ["O", 0.677, 0.3423, 0.9634], ["O", 0.3372, 0.1712, 0.6267], ["O", 0.4845, 0.485, 0.9631], ["Sc", 0.4004, 0.0258, 0.7172], ["O", 0.758, 0.3711, 0.9037], ["Sc", 0.84, 0.3965, 0.8647], ["Y", 0.9993, 0.7419, 0.7091], ["Sc", 0.1055, 0.4753, 0.7071], ["O", 0.6792, 0.8233, 0.6241], ["Sc", 0.8632, 0.1608, 0.8153], ["O", 0.2754, 0.5047, 0.7332], ["Y", 0.6636, 0.6508, 0.6549], ["O", 0.0122, 0.0288, 0.6255], ["O", 0.8197, 0.1854, 0.9657], ["O", 0.6633, 0.3281, 0.6249], ["Y", 0.6354, 0.9479, 0.6561], ["O", 0.9425, 0.6003, 0.8544], ["O", 0.9978, 0.5017, 0.9616], ["O", 0.5077, 0.0141, 0.6261], ["O", 0.1643, 0.3419, 0.6243], ["O", 0.2058, 0.8723, 0.7334], ["O", 0.5492, 0.7763, 0.7454], ["O", 0.3009, 0.1374, 0.966], ["Y", 0.8458, 0.4771, 0.6555], ["O", 0.4683, 0.209, 0.9157], ["Y", 0.0102, 0.8731, 0.942], ["O", 0.311, 0.6614, 0.7888], ["Sc", 0.4496, 0.5996, 0.8734], ["O", 0.8314, 0.6773, 0.964], ["O", 0.4795, 0.3683, 0.7943], ["Sc", 0.1465, 0.3607, 0.8795], ["O", 0.5797, 0.5527, 0.7403], ["O", 0.5655, 0.0436, 0.6913], ["O", 0.6433, 0.6495, 0.8546], ["O", 0.4862, 0.4956, 0.6257], ["O", 0.02, 0.5129, 0.6238], ["Sc", 0.9811, 0.2672, 0.9378], ["Sc", 0.5217, 0.8475, 0.7815], ["O", 0.2739, 0.5211, 0.8493], ["Y", 0.1996, 0.6604, 0.9333], ["O", 0.9366, 0.3487, 0.6748], ["Sc", 0.9916, 0.733, 0.8199], ["O", 0.3644, 0.1617, 0.7429], ["O", 0.6494, 0.3772, 0.8491], ["O", 0.9496, 0.2743, 0.7279], ["O", 0.1428, 0.2095, 0.6761], ["O", 0.6569, 0.3106, 0.6812], ["O", 0.3484, 0.6659, 0.9642], ["Sc", 0.8608, 0.0334, 0.8907], ["O", 0.9939, 0.0323, 0.9656], ["Y", 0.5441, 0.2107, 0.7766], ["Y", 0.9119, 0.3829, 0.7647], ["O", 0.6744, 0.5629, 0.9103], ["O", 0.4557, 0.9792, 0.7662], ["O", 0.9689, 0.9317, 0.741]]}, "structure_after_r2scan": {"lattice_angstrom": [[9.228, 5.328, 0.0], [-9.228, 5.328, 0.0], [0.0, 0.0, 46.46]], "sites_fractional": [["Si", 0.0042, 0.4987, 0.5883], ["Si", 0.1676, 0.8319, 0.5914], ["Si", 0.0006, 0.002, 0.5904], ["Si", 0.1658, 0.3332, 0.5892], ["Si", 0.3427, 0.6712, 0.5894], ["Si", 0.3329, 0.1673, 0.5902], ["Si", 0.4968, 0.4964, 0.5901], ["Si", 0.6717, 0.829, 0.5897], ["Si", 0.5017, 0.0001, 0.5902], ["Si", 0.6663, 0.3321, 0.589], ["Si", 0.8352, 0.661, 0.5912], ["Si", 0.8275, 0.1611, 0.5892], ["C", 0.1712, 0.6683, 0.5766], ["C", 0.3334, 0.9993, 0.5775], ["C", 0.1678, 0.167, 0.5764], ["C", 0.3333, 0.4999, 0.5763], ["C", 0.5069, 0.8366, 0.5764], ["C", 0.4992, 0.332, 0.5764], ["C", 0.6674, 0.6611, 0.5768], ["C", 0.8342, 0.9981, 0.5762], ["C", 0.6649, 0.1656, 0.5759], ["C", 0.8357, 0.4977, 0.5763], ["C", 0.0004, 0.8325, 0.5781], ["C", 0.9978, 0.3292, 0.5762], ["Si", 0.1677, 0.6675, 0.5358], ["Si", 0.3332, 0.9998, 0.5362], ["Si", 0.1669, 0.1666, 0.5357], ["Si", 0.3333, 0.4999, 0.5356], ["Si", 0.5016, 0.8344, 0.5357], ["Si", 0.4995, 0.333, 0.5357], ["Si", 0.6668, 0.6654, 0.536], ["Si", 0.8335, 0.9995, 0.5357], ["Si", 0.6661, 0.1662, 0.5355], ["Si", 0.8335, 0.4996, 0.5356], ["Si", 0.9999, 0.8331, 0.5364], ["Si", 0.9993, 0.3322, 0.5355], ["C", 0.1667, 0.5, 0.5222], ["C", 0.3333, 0.8333, 0.5222], ["C", 0.1667, 1.0, 0.5222], ["C", 0.3333, 0.3333, 0.5222], ["C", 0.5, 0.6667, 0.5222], ["C", 0.5, 0.1667, 0.5222], ["C", 0.6667, 0.5, 0.5222], ["C", 0.8333, 0.8333, 0.5222], ["C", 0.6667, 1.0, 0.5222], ["C", 0.8333, 0.3333, 0.5222], ["C", 0.0, 0.6667, 0.5222], ["C", 0.0, 0.1667, 0.5222], ["Si", 0.1667, 0.5, 0.4815], ["Si", 0.3333, 0.8333, 0.4815], ["Si", 0.1667, 1.0, 0.4815], ["Si", 0.3333, 0.3333, 0.4815], ["Si", 0.5, 0.6667, 0.4815], ["Si", 0.5, 0.1667, 0.4815], ["Si", 0.6667, 0.5, 0.4815], ["Si", 0.8333, 0.8333, 0.4815], ["Si", 0.6667, 1.0, 0.4815], ["Si", 0.8333, 0.3333, 0.4815], ["Si", 0.0, 0.6667, 0.4815], ["Si", 0.0, 0.1667, 0.4815], ["C", 0.1667, 0.6667, 0.4679], ["C", 0.3333, 0.0, 0.4679], ["C", 0.1667, 0.1667, 0.4679], ["C", 0.3333, 0.5, 0.4679], ["C", 0.5, 0.8333, 0.4679], ["C", 0.5, 0.3333, 0.4679], ["C", 0.6667, 0.6667, 0.4679], ["C", 0.8333, 0.0, 0.4679], ["C", 0.6667, 0.1667, 0.4679], ["C", 0.8333, 0.5, 0.4679], ["C", 0.0, 0.8333, 0.4679], ["C", 0.0, 0.3333, 0.4679], ["Si", 0.1667, 0.6667, 0.4273], ["Si", 0.3333, 0.0, 0.4273], ["Si", 0.1667, 0.1667, 0.4273], ["Si", 0.3333, 0.5, 0.4273], ["Si", 0.5, 0.8333, 0.4273], ["Si", 0.5, 0.3333, 0.4273], ["Si", 0.6667, 0.6667, 0.4273], ["Si", 0.8333, 0.0, 0.4273], ["Si", 0.6667, 0.1667, 0.4273], ["Si", 0.8333, 0.5, 0.4273], ["Si", 0.0, 0.8333, 0.4273], ["Si", 0.0, 0.3333, 0.4273], ["C", 1.0, 0.5, 0.4138], ["C", 0.1667, 0.8333, 0.4138], ["C", 0.0, 0.0, 0.4138], ["C", 0.1667, 0.3333, 0.4138], ["C", 0.3333, 0.6667, 0.4138], ["C", 0.3333, 0.1667, 0.4138], ["C", 0.5, 0.5, 0.4138], ["C", 0.6667, 0.8333, 0.4138], ["C", 0.5, 1.0, 0.4138], ["C", 0.6667, 0.3333, 0.4138], ["C", 0.8333, 0.6667, 0.4138], ["C", 0.8333, 0.1667, 0.4138], ["Si", 1.0, 0.5, 0.3731], ["Si", 0.1667, 0.8333, 0.3731], ["Si", 0.0, 0.0, 0.3731], ["Si", 0.1667, 0.3333, 0.3731], ["Si", 0.3333, 0.6667, 0.3731], ["Si", 0.3333, 0.1667, 0.3731], ["Si", 0.5, 0.5, 0.3731], ["Si", 0.6667, 0.8333, 0.3731], ["Si", 0.5, 1.0, 0.3731], ["Si", 0.6667, 0.3333, 0.3731], ["Si", 0.8333, 0.6667, 0.3731], ["Si", 0.8333, 0.1667, 0.3731], ["C", 0.1667, 0.6667, 0.3595], ["C", 0.3333, 0.0, 0.3595], ["C", 0.1667, 0.1667, 0.3595], ["C", 0.3333, 0.5, 0.3595], ["C", 0.5, 0.8333, 0.3595], ["C", 0.5, 0.3333, 0.3595], ["C", 0.6667, 0.6667, 0.3595], ["C", 0.8333, 0.0, 0.3595], ["C", 0.6667, 0.1667, 0.3595], ["C", 0.8333, 0.5, 0.3595], ["C", 0.0, 0.8333, 0.3595], ["C", 0.0, 0.3333, 0.3595], ["H", 0.1667, 0.6667, 0.3365], ["H", 0.3333, 0.0, 0.3365], ["H", 0.1667, 0.1667, 0.3365], ["H", 0.3333, 0.5, 0.3365], ["H", 0.5, 0.8333, 0.3365], ["H", 0.5, 0.3333, 0.3365], ["H", 0.6667, 0.6667, 0.3365], ["H", 0.8333, 0.0, 0.3365], ["H", 0.6667, 0.1667, 0.3365], ["H", 0.8333, 0.5, 0.3365], ["H", 0.0, 0.8333, 0.3365], ["H", 0.0, 0.3333, 0.3365], ["Si", 0.9989, 0.5008, 0.9992], ["Si", 0.1684, 0.8307, 0.9989], ["Si", 0.9965, 0.0104, 0.0001], ["Si", 0.1674, 0.3336, 0.9999], ["Si", 0.3358, 0.667, 0.9996], ["Si", 0.3247, 0.1572, 0.0007], ["Si", 0.4974, 0.4975, 0.9997], ["Si", 0.667, 0.8387, 0.0005], ["Si", 0.4995, 0.0007, 0.9993], ["Si", 0.665, 0.3328, 0.9999], ["Si", 0.8311, 0.6702, 0.9998], ["Si", 0.8284, 0.1695, 0.0008], ["C", 0.1661, 0.665, 0.013], ["C", 0.3315, 0.9958, 0.0136], ["C", 0.165, 0.1683, 0.0145], ["C", 0.3332, 0.4997, 0.0133], ["C", 0.499, 0.8345, 0.0135], ["C", 0.4962, 0.3298, 0.0126], ["C", 0.6643, 0.6668, 0.013], ["C", 0.8309, 0.0042, 0.0144], ["C", 0.6636, 0.168, 0.0141], ["C", 0.8325, 0.5025, 0.0127], ["C", 0.0005, 0.8382, 0.0115], ["C", 0.0001, 0.3351, 0.0128], ["Si", 0.1667, 0.6663, 0.0538], ["Si", 0.333, 0.9987, 0.054], ["Si", 0.1662, 0.1671, 0.0544], ["Si", 0.3332, 0.4997, 0.054], ["Si", 0.4996, 0.8337, 0.0539], ["Si", 0.4992, 0.3324, 0.0538], ["Si", 0.6659, 0.6663, 0.0539], ["Si", 0.8329, 0.0009, 0.0545], ["Si", 0.6657, 0.1666, 0.0543], ["Si", 0.8333, 0.5004, 0.0538], ["Si", 0.0005, 0.8346, 0.0534], ["Si", 0.0004, 0.3339, 0.0539], ["C", 0.1667, 0.5, 0.0676], ["C", 0.3333, 0.8333, 0.0676], ["C", 0.1667, 1.0, 0.0676], ["C", 0.3333, 0.3333, 0.0676], ["C", 0.5, 0.6667, 0.0676], ["C", 0.5, 0.1667, 0.0676], ["C", 0.6667, 0.5, 0.0676], ["C", 0.8333, 0.8333, 0.0676], ["C", 0.6667, 1.0, 0.0676], ["C", 0.8333, 0.3333, 0.0676], ["C", 0.0, 0.6667, 0.0676], ["C", 0.0, 0.1667, 0.0676], ["Si", 0.1667, 0.5, 0.1084], ["Si", 0.3333, 0.8333, 0.1084], ["Si", 0.1667, 1.0, 0.1084], ["Si", 0.3333, 0.3333, 0.1084], ["Si", 0.5, 0.6667, 0.1084], ["Si", 0.5, 0.1667, 0.1084], ["Si", 0.6667, 0.5, 0.1084], ["Si", 0.8333, 0.8333, 0.1084], ["Si", 0.6667, 1.0, 0.1084], ["Si", 0.8333, 0.3333, 0.1084], ["Si", 0.0, 0.6667, 0.1084], ["Si", 0.0, 0.1667, 0.1084], ["C", 0.1667, 0.6667, 0.122], ["C", 0.3333, 0.0, 0.122], ["C", 0.1667, 0.1667, 0.122], ["C", 0.3333, 0.5, 0.122], ["C", 0.5, 0.8333, 0.122], ["C", 0.5, 0.3333, 0.122], ["C", 0.6667, 0.6667, 0.122], ["C", 0.8333, 0.0, 0.122], ["C", 0.6667, 0.1667, 0.122], ["C", 0.8333, 0.5, 0.122], ["C", 0.0, 0.8333, 0.122], ["C", 0.0, 0.3333, 0.122], ["Si", 0.1667, 0.6667, 0.1626], ["Si", 0.3333, 0.0, 0.1626], ["Si", 0.1667, 0.1667, 0.1626], ["Si", 0.3333, 0.5, 0.1626], ["Si", 0.5, 0.8333, 0.1626], ["Si", 0.5, 0.3333, 0.1626], ["Si", 0.6667, 0.6667, 0.1626], ["Si", 0.8333, 0.0, 0.1626], ["Si", 0.6667, 0.1667, 0.1626], ["Si", 0.8333, 0.5, 0.1626], ["Si", 0.0, 0.8333, 0.1626], ["Si", 0.0, 0.3333, 0.1626], ["C", 1.0, 0.5, 0.176], ["C", 0.1667, 0.8333, 0.176], ["C", 0.0, 0.0, 0.176], ["C", 0.1667, 0.3333, 0.176], ["C", 0.3333, 0.6667, 0.176], ["C", 0.3333, 0.1667, 0.176], ["C", 0.5, 0.5, 0.176], ["C", 0.6667, 0.8333, 0.176], ["C", 0.5, 1.0, 0.176], ["C", 0.6667, 0.3333, 0.176], ["C", 0.8333, 0.6667, 0.176], ["C", 0.8333, 0.1667, 0.176], ["Si", 1.0, 0.5, 0.2168], ["Si", 0.1667, 0.8333, 0.2168], ["Si", 0.0, 0.0, 0.2168], ["Si", 0.1667, 0.3333, 0.2168], ["Si", 0.3333, 0.6667, 0.2168], ["Si", 0.3333, 0.1667, 0.2168], ["Si", 0.5, 0.5, 0.2168], ["Si", 0.6667, 0.8333, 0.2168], ["Si", 0.5, 1.0, 0.2168], ["Si", 0.6667, 0.3333, 0.2168], ["Si", 0.8333, 0.6667, 0.2168], ["Si", 0.8333, 0.1667, 0.2168], ["C", 0.1667, 0.6667, 0.2304], ["C", 0.3333, 0.0, 0.2304], ["C", 0.1667, 0.1667, 0.2304], ["C", 0.3333, 0.5, 0.2304], ["C", 0.5, 0.8333, 0.2304], ["C", 0.5, 0.3333, 0.2304], ["C", 0.6667, 0.6667, 0.2304], ["C", 0.8333, 0.0, 0.2304], ["C", 0.6667, 0.1667, 0.2304], ["C", 0.8333, 0.5, 0.2304], ["C", 0.0, 0.8333, 0.2304], ["C", 0.0, 0.3333, 0.2304], ["H", 0.1667, 0.6667, 0.2534], ["H", 0.3333, 0.0, 0.2534], ["H", 0.1667, 0.1667, 0.2534], ["H", 0.3333, 0.5, 0.2534], ["H", 0.5, 0.8333, 0.2534], ["H", 0.5, 0.3333, 0.2534], ["H", 0.6667, 0.6667, 0.2534], ["H", 0.8333, 0.0, 0.2534], ["H", 0.6667, 0.1667, 0.2534], ["H", 0.8333, 0.5, 0.2534], ["H", 0.0, 0.8333, 0.2534], ["H", 0.0, 0.3333, 0.2534], ["Sc", 0.128, 0.4548, 0.819], ["O", 0.8326, 0.6395, 0.6263], ["O", 0.0277, 0.5441, 0.7972], ["O", 0.1696, 0.8292, 0.6274], ["O", 0.9356, 0.819, 0.8462], ["Sc", 0.1922, 0.6466, 0.6464], ["Sc", 0.1863, 0.6926, 0.7688], ["O", 0.1633, 0.8145, 0.9633], ["O", 0.4538, 0.6848, 0.9044], ["O", 0.7558, 0.9149, 0.7917], ["O", 0.7835, 0.1083, 0.9121], ["O", 0.0439, 0.2798, 0.7938], ["Sc", 0.7539, 0.7964, 0.8288], ["O", 0.1368, 0.8346, 0.7903], ["O", 0.6974, 0.2801, 0.7389], ["Y", 0.3431, 0.2972, 0.9381], ["Y", 0.7426, 0.7381, 0.7621], ["O", 0.7458, 0.2033, 0.7969], ["O", 0.7764, 0.975, 0.848], ["O", 0.0093, 0.8942, 0.6836], ["O", 0.8373, 0.8344, 0.9076], ["O", 0.8323, 0.0437, 0.6807], ["Y", 0.6092, 0.6895, 0.936], ["Y", 0.3967, 0.4699, 0.7722], ["O", 0.372, 0.3756, 0.8901], ["Sc", 0.3128, 0.378, 0.6563], ["O", 0.3302, 0.0407, 0.6771], ["O", 0.5865, 0.7395, 0.682], ["O", 0.6773, 0.8487, 0.9661], ["O", 0.363, 0.6884, 0.6242], ["O", 0.8062, 0.6401, 0.799], ["Sc", 0.6387, 0.1577, 0.9374], ["Sc", 0.9868, 0.0488, 0.7051], ["Sc", 0.9779, 0.1886, 0.6494], ["O", 0.2707, 0.5241, 0.676], ["Sc", 0.63, 0.4768, 0.8208], ["O", 0.7814, 0.5656, 0.6904], ["Sc", 0.4578, 0.5904, 0.7102], ["O", 0.0923, 0.4174, 0.9111], ["O", 0.8119, 0.1466, 0.6244], ["Sc", 0.8218, 0.5063, 0.9388], ["O", 0.9914, 0.6802, 0.9142], ["Sc", 0.6165, 0.3982, 0.7109], ["O", 0.1693, 0.3263, 0.9639], ["O", 0.9745, 0.2906, 0.8497], ["Sc", 0.5685, 0.3493, 0.8899], ["O", 0.5654, 0.6376, 0.8008], ["O", 0.0693, 0.6155, 0.6802], ["Sc", 0.1502, 0.9912, 0.652], ["Sc", 0.4979, 0.164, 0.6496], ["Sc", 0.1687, 0.9678, 0.7588], ["O", 0.5092, 0.013, 0.9644], ["Sc", 0.765, 0.1842, 0.7032], ["O", 0.0418, 0.5478, 0.7379], ["Sc", 0.8557, 0.6818, 0.883], ["O", 0.0627, 0.1469, 0.904], ["O", 0.4842, 0.4365, 0.6841], ["O", 0.6753, 0.3373, 0.9641], ["O", 0.3314, 0.1689, 0.6265], ["O", 0.4939, 0.4898, 0.9638], ["Sc", 0.3921, 0.0012, 0.7141], ["O", 0.7651, 0.3554, 0.9057], ["Sc", 0.8433, 0.3674, 0.8669], ["Y", 0.9972, 0.7169, 0.7091], ["Sc", 0.1058, 0.4458, 0.7064], ["O", 0.6808, 0.8162, 0.6248], ["Sc", 0.8577, 0.1244, 0.8151], ["O", 0.2731, 0.4665, 0.7329], ["Y", 0.6635, 0.6336, 0.6542], ["O", 0.0092, 0.0203, 0.6258], ["O", 0.8222, 0.184, 0.9657], ["O", 0.6597, 0.3273, 0.6244], ["Y", 0.6192, 0.9222, 0.657], ["O", 0.9424, 0.5718, 0.8557], ["O", 0.9946, 0.5035, 0.963], ["O", 0.5062, 0.0081, 0.6263], ["O", 0.1593, 0.332, 0.6248], ["O", 0.2072, 0.841, 0.7331], ["O", 0.5395, 0.7341, 0.7469], ["O", 0.2975, 0.1325, 0.9663], ["Y", 0.845, 0.4526, 0.6554], ["O", 0.4774, 0.1992, 0.9173], ["Y", 0.0176, 0.8734, 0.9415], ["O", 0.3045, 0.6171, 0.7893], ["Sc", 0.4524, 0.5743, 0.8727], ["O", 0.8304, 0.6767, 0.9635], ["O", 0.4821, 0.3334, 0.7944], ["Sc", 0.148, 0.3336, 0.8807], ["O", 0.5821, 0.5211, 0.7401], ["O", 0.5643, 0.0036, 0.6974], ["O", 0.646, 0.6136, 0.8546], ["O", 0.4834, 0.4877, 0.6256], ["O", 0.0188, 0.5038, 0.6237], ["Sc", 0.9825, 0.2222, 0.9391], ["Sc", 0.5152, 0.8051, 0.7837], ["O", 0.2701, 0.4924, 0.8499], ["Y", 0.183, 0.638, 0.9347], ["O", 0.9361, 0.326, 0.6759], ["Sc", 0.9897, 0.6982, 0.8203], ["O", 0.3631, 0.1276, 0.7435], ["O", 0.6536, 0.3446, 0.8499], ["O", 0.9489, 0.2319, 0.7276], ["O", 0.1393, 0.1895, 0.6764], ["O", 0.6516, 0.2749, 0.6805], ["O", 0.3376, 0.6611, 0.9647], ["Sc", 0.8561, 0.0114, 0.889], ["O", 0.9905, 0.0314, 0.9649], ["Y", 0.5419, 0.1719, 0.7766], ["Y", 0.9136, 0.3463, 0.7643], ["O", 0.6796, 0.5432, 0.9105], ["O", 0.4395, 0.9342, 0.774], ["O", 0.968, 0.9, 0.7411]]}, "definitions": "The barrier for holes is the channel's valence edge less the insulator's, and that for electrons is the insulator's conduction edge less the channel's. By our own rule, the glass's valence edge passes over one filled level for every 20 anions, which in oxides usually puts it 0.2 to 0.7 eV under the highest, and with nitrogen can put it further. Its conduction edge passes over up to as many empty levels that are spread over fewer than ten atoms.", "run_times": ["r²SCAN and HSE06 on the channel's crystal (8 atoms): 8 s on 16 vCPUs (Intel Xeon).", "melt, quench and vibrations of the glass with PET-MAD, 6 runs (100 atoms): 2,417 to 2,823 s each on 4 vCPUs (AMD EPYC).", "r²SCAN relaxation of the glass in the DFT code, 6 runs (100 atoms): 148 to 355 s each on 16 vCPUs (AMD EPYC, Intel Xeon).", "levels of the glass in the DFT code, once with HSE06 and twice with dielectric-dependent PBE0, 6 runs (100 atoms): 226 to 537 s each on 16 vCPUs (AMD EPYC, Intel Xeon).", "melt and quench of the insulator on the channel with PET-MAD, 10 runs (280 atoms): 1,097 to 1,661 s each on 16 vCPUs (AMD EPYC).", "r²SCAN relaxation of the stack in the DFT code, 10 runs (376 atoms): 222 to 621 s each on 16 vCPUs (AMD EPYC, Intel Xeon)."]}